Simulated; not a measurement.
{"formula": "Lu6Ge4O17", "space_group": "P2/c", "property": "point defect", "of": {"defect": "Cl on O's site", "site": ["O", "4g", 0.4855, 0.4229, 0.6126]}, "method": {"name": "HSE06 supercell at one k-point, with the atoms held where r²SCAN left them after a search in PBEsol, and corrected for its size", "program": "VASP 6.6.1, with our DFT code for the band gap and the permittivities, and pydefect 0.10.1 for the correction", "known_error": "Twenty donors' levels were 0.13 eV from measured ones on average, but the eight deeper than 0.1 eV were 0.3 off and the worst 1.2."}, "notes": ["Only the nearest neighbours are listed, so longer bonds may be left out.", "The remaining notes are on the crystal's structure and ground state.", "The gap in r²SCAN is typically 20 to 30% too narrow, by our tests."], "caution": "Some of these results are doubtful; see the notes after them.", "values": {"host_band_gap_eV": 5.38, "stable_charges": [1, -1], "transition_levels": [{"charges": "+1/-1", "above_valence_band_eV": 4.3, "below_conduction_band_eV": 1.08}]}, "structure": {"cell": {"a": 10.89, "b": 6.868, "c": 10.528, "beta": 111.58}, "sites": [["Lu", "4g", 0.073, 0.1617, 0.4266], ["Lu", "4g", 0.3304, 0.4053, 0.6946], ["Lu", "4g", 0.4515, 0.2533, 0.0256], ["Ge", "4g", 0.117, 0.3613, 0.8967], ["Ge", "4g", 0.2764, 0.0761, 0.229], ["O", "2e", 0, 0.5296, 0.25], ["O", "4g", 0.0549, 0.1558, 0.9488], ["O", "4g", 0.1286, 0.1426, 0.2482], ["O", "4g", 0.1461, 0.4477, 0.5128], ["O", "4g", 0.2573, 0.1122, 0.6119], ["O", "4g", 0.2597, 0.3239, 0.8623], ["O", "4g", 0.344, 0.2764, 0.1722], ["O", "4g", 0.4005, 0.0222, 0.3872], ["O", "4g", 0.4855, 0.4229, 0.6126]], "relaxed_in": "r²SCAN", "starting_structure": "a measured one from the Crystallography Open Database"}, "ground_state": {"method": "r²SCAN", "program": "our DFT code", "energy_above_hull_meV_per_atom": 14, "magnetic_order": "none"}, "notes_on_the_results": {"notes": ["Charges from +1 to −1 were calculated, in a supercell of 108 atoms whose images lie 12.0 Å apart. There, at one mean-value k-point, away from Γ, VASP relaxed 13 defect structures with PBEsol, and then, with r²SCAN, the best at each charge that the defect held. A relaxation stops, often at its first step in the second functional, once it is predicted to gain under 4 meV more in the first or 8 meV in the second, and that gain is counted. One that runs out of steps may have up to 50 meV left. The size correction (after Kumagai and Oba) uses a static permittivity of 9.1 to 12.0 by axis. Of three sites it is on the one that is lowest at a charge of +1, by 0.66 and 0.68 eV in PBEsol. Its other charges were started only there, and on another site its levels may differ. Of the nine sites that O has, only three were calculated.", "VASP then ran HSE06 on three of the defect's structures and on the perfect cell, with the atoms held. Those are the states that were stable in r²SCAN or might become so, and the hybrid hasn't tested any other charge. The valence-band top is the perfect cell's highest level, moved by r²SCAN's step from its k-point to the true top, and the gap of 5.4 eV is HSE06's by our DFT code.", "As the Fermi level rises through the gap, the defect's charge goes from +1 to −1. (+1/−1) lies 4.30 eV above the valence-band top and 1.08 eV below the conduction-band bottom. It takes more than one electron at once (negative U), and there the charge 0 lies 0.83 eV higher.", "Counting from the valence-band top, the study from r²SCAN's energies, in the same gap, has (+1/−1) at 4.14 eV.", "At a charge of +1, it has 4 Lu at 2.59 to 2.88 Å and 5 O at 2.88 to 3.14 Å, where O had 4 Lu at 2.16 to 2.38 Å and 5 O at 2.72 to 3.27 Å, and lies 0.6 Å off the site, and one Lu atom has moved 1.0 Å away from the defect's site. At a charge of −1, it has 4 Lu at 2.69 to 2.91 Å and 7 O at 2.92 to 3.21 Å, where O had 4 Lu at 2.16 to 2.38 Å and 4 O at 2.72 to 2.79 Å, and lies 0.6 Å off the site, and one O atom has moved 1.3 Å towards the defect's site.", "At a charge of −1 the extra electrons spread widely from each of the search's usual starting structures that settled in PBEsol, whose conduction band lies too low. So four distorted starting structures were relaxed again at a k-point where that band lies 0.43 eV higher. The lowest structure that kept those electrons localised was relaxed in r²SCAN at the usual k-point, and kept them there too.", "HSE06 often makes so wide a gap too narrow, by a few tenths of an eV or, in the widest, by over 2 eV, so levels may lie further from one edge or both than is given, and one just inside the true gap may be missed."]}, "run_times": {"this_property": ["Our DFT code, r²SCAN single point (54 atoms, 18 k-points): 12 s on 16 vCPUs (AMD EPYC).", "Our DFT code, HSE06 single point with band energies (54 atoms, 12 k-points, bands at 2 k-points): 5.2 min on 32 vCPUs (AMD EPYC).", "Our DFT code, r²SCAN single point with band energies (54 atoms, 45 k-points, bands at 4 k-points): 24 s on 16 vCPUs (AMD EPYC).", "Our DFT code, r²SCAN DFPT Γ-point phonons, permittivity and Born charges with their ground state (54 atoms, 18 k-points, further k-points of its own for the field's response): 8.8 min on 16 vCPUs (AMD EPYC).", "pydefect, finite-size charge corrections, 15 runs: 2 to 3 s each on 4 vCPUs, summing to 39 s.", "Its runs, timed or not, include those on the perfect crystal, and the semilocal search for the defect's structures."]}}